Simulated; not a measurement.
{"formula": "La3Sn7", "space_group": "Cmmm", "property": "phonon-limited electrical resistivity", "method": {"name": "Harmonic phonons and their coupling to the electrons by linear response in r²SCAN, without spin–orbit coupling, and then the Boltzmann equation, whose result our own script scales to the converged plasma energy", "program": "dft", "known_error": "In our tests it gave 0.35 to 1.6 times the measured resistivities of 37 compounds, and typically 0.85 times."}, "notes": ["The mesh of phonons stands for a supercell 14 Å wide. The electrons' smearing of 0.4 eV, with which the phonons were calculated, can hide a weak charge-density wave. For the sums over the Fermi surface, the phonons and their coupling were interpolated onto a much denser mesh.", "The resistivity that is given without an axis is the inverse of the conductivity's mean over directions, the mean free path is a mean too, and the plasma energy a root mean square.", "In our tests on 20 superconductors, λ in r²SCAN was typically 1.5 times the value inferred from experiment."], "caution": "Some of these results are doubtful; see the notes after them.", "values": {"resistivity_300K_microohm_cm": 83, "resistivity_by_axis_300K_microohm_cm": {"a": 62, "b": 120, "c": 86}, "resistivity_rise_300K_percent_per_K": 0.34, "resistivity_77K_microohm_cm": 20, "resistivity_of_8nm_wire_along_best_of_three_axes_300K_microohm_cm": 86, "current_weighted_mean_free_path_300K_nm": 3.4, "drude_lifetime_300K_fs": 4.8, "electronic_thermal_conductivity_by_wiedemann_franz_300K_W_per_m_K": 8.8, "plasma_energy_eV": 3.5, "plasma_energy_by_axis_eV": {"a": 4.0, "b": 2.8, "c": 3.5}, "root_mean_square_fermi_speed_1e6_m_per_s": 0.55, "states_of_both_spins_at_fermi_level_per_eV_per_atom": 0.44, "electron_phonon_coupling_lambda": 0.97, "transport_electron_phonon_coupling": 1.0, "phonon_energy_below_which_half_of_the_transport_coupling_lies_meV": 4.5, "phonon_energy_below_which_half_of_the_resistivity_at_77K_lies_meV": 3.1}, "structure": {"cell": {"a": 4.582, "b": 26.847, "c": 4.692}, "sites": [["La", "2a", 0, 0, 0], ["La", "4i", 0, 0.183, 0], ["Sn", "2c", 0.5, 0, 0.5], ["Sn", "4i", 0, 0.4072, 0], ["Sn", "4j", 0, 0.0939, 0.5], ["Sn", "4j", 0, 0.2858, 0.5]], "relaxed_in": "r²SCAN", "starting_structure": "a measured one from the Crystallography Open Database"}, "ground_state": {"method": "r²SCAN", "program": "dft", "energy_above_hull_meV_per_atom": 1, "magnetic_order": "none"}, "notes_on_the_results": {"notes": ["A separate calculation in PBEsol, with spin–orbit coupling, gave 55 μΩ cm at 300 K, so either value may be well off.", "In μΩ cm, the resistivity is 1207 times the transport coupling, λ_tr, over the square of the plasma energy in eV, times 0.99 for how fully 300 K excites the phonons, and times 0.84 for the rest: the current favours the states that scatter least, and the bands change within kT of the Fermi level. The rise with temperature and the value at 77 K are by Ziman's formula, which at 77 K lay 10 to 80% above the full Boltzmann equation in our tests.", "The wire is a square one along a, the best of three directions at right angles, whose walls scatter every electron diffusely. Wires in other directions may differ: in our two tests on cubic metals, they gave up to 7% more in NiAl, and about twice as much in ReO₃.", "The mean free path isn't scaled to the converged plasma energy, and its convergence with the mesh for the Fermi surface wasn't checked. With an eighth of the points on the mesh for the Fermi surface, the resistivity comes out 8% lower, and changes by up to 10% along single directions, and the wire's differs by 5%. That is usually mostly the coarser mesh's own error, and no error bar. The full mesh's density of states is within 3% of the converged one. There were 2 runs, in which the phonons' mesh, the k-points and the Fermi surface's mesh stood for supercells of the following widths. The run at 14, 27 and 82 Å gave this result. At 18, 35 and 106 Å, some phonons came out imaginary between the calculated wavevectors, and λ was 0.78. No larger mesh was tried, by our limits on a calculation's memory and time. Since another run had very soft or imaginary phonons, the crystal may be nearly unstable, and the result is rougher than usual. At q = (0, 1, 0), q = (0, 1, 0.5), q = (0.5, 0.5, 0) and q = (0.5, 0.5, 0.5) in the reciprocal axes of the cell that is given, where a distortion would double the primitive cell, the phonons are merely interpolated, so an instability there could be missed. Plainly interpolated, some phonons would be imaginary, and only their correction on a finer mesh of k-points makes them real, so λ is rougher than usual."]}, "run_times": {"this_property": ["r²SCAN single point (10 atoms, 30 k-points): 7 s on 4 vCPUs (AMD EPYC).", "r²SCAN single point (10 atoms, 432 k-points): 13 s on 16 vCPUs (AMD EPYC).", "r²SCAN relaxation (10 atoms, 160 k-points, 2 steps): 6 s on 16 vCPUs (AMD EPYC).", "r²SCAN DFPT electron–phonon coupling with its ground state, Boltzmann resistivity and Eliashberg equations, 2 runs (10 atoms): 23 min (72 k-points, 9-point q-mesh, 1,944-point fine k- and q-mesh) and 51 min (160 k-points, 20-point q-mesh, 4,320-point fine k- and q-mesh) on 60 vCPUs.", "Together these used 74 vCPU-hours."]}}